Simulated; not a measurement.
{"series": "HBr splitting across Si–C in amorphous films", "what_changes": "the film", "about": "These values are gathered from the members' own records, and the series may have further members that aren't given here. A pair of members is compared in the methods that have both. The methods disagree on it if two put it in opposite orders, each by more than any stated margin, and it's otherwise too close to tell if one is within that margin. Signs are counted likewise. A percentage is null where the mean size is within the margin. Agreement between methods doesn't show that they're right.", "quantities": [{"quantity": "the lowest top over the free gas, in eV", "methods_and_checks": ["Plane-wave PAW DFT in VASP 6.6.1, at Γ, in periodic amorphous cells with no surface, which a learned potential quenched or annealed and DFT relaxed. The learned potential PET-MAD searched the bonds, and r²SCAN+rVV10 repeated a few. The other methods are single points at its structures. A molecule H–Y splits across a bond M–X, to give M–Y and X–H. It reacts, with no second one to help it, and energies have no zero-point term. A top is a path's highest saddle, and its barrier counts from the lowest minimum found before it, inside the film. A lowest value is among the few bonds that DFT repeated, and a typical one is a mean over about three near the potential's median. Energies over the free gas include the strain of making room in a cell of fixed volume, which a surface would spare, and which can outweigh the bonds' own energies in a dense film or for a large molecule. At a metal, Y usually ends among several cations, of which M is only one and needn't be the nearest, so a film's different bonds can give much the same products. In a silicate X may have no second Si, so that the reaction there cuts no bridge between two Si. These reactions missed our thin check against measurements: the lowest energies of reaction were about 1.1 eV (530%) too low, the measured ones lay between our lowest and typical ones, and one of three orders was wrong. In small molecules all four functionals put such tops about 0.2 eV (15%) under CCSD(T)'s, so their agreement doesn't bound the error. A typical value is also unsure by about 0.2 eV (11 to 27%), from the choice of bonds. In films with a metal, a harder search moved values by up to 0.4 eV (about half their size), and a large molecule's typical ones by far more."], "members": [{"member": "amorphous SiBCN with 8% H", "note": "Of the 4 bonds studied, the molecule splits at another bond first at 3.", "r²SCAN+rVV10": 1.04, "r²SCAN": 1.4, "rev-vdW-DF2": 1.13, "PBE0-D3(BJ)": 0.95}, {"member": "amorphous SiOCN with 11% H", "r²SCAN+rVV10": 0.48, "r²SCAN": 0.81, "rev-vdW-DF2": 0.65, "PBE0-D3(BJ)": 0.49}, {"member": "amorphous silicon oxycarbide with 9% C and no H", "note": "Of the 6 bonds studied, the molecule splits at another bond first at 1.", "r²SCAN+rVV10": 1.09, "r²SCAN": 1.43, "rev-vdW-DF2": 1.18, "PBE0-D3(BJ)": 1.12}, {"member": "hydrogenated amorphous silicon carbide (SiC:H) with 42% H", "r²SCAN+rVV10": 0.48, "r²SCAN": 0.85, "rev-vdW-DF2": 0.48, "PBE0-D3(BJ)": 0.37}, {"member": "hydrogenated amorphous silicon carbonitride (SiCN:H) with 39% H", "note": "Of the 6 bonds studied, the molecule splits at another bond first at 2.", "r²SCAN+rVV10": -0.2, "r²SCAN": 0.09, "rev-vdW-DF2": -0.19, "PBE0-D3(BJ)": -0.22}, {"member": "organosilicate glass (SiCOH) with CH₂ as a quarter of its bridges", "r²SCAN+rVV10": 0.88, "r²SCAN": 1.17, "rev-vdW-DF2": 0.9, "PBE0-D3(BJ)": 0.94}], "agreement": {"margin": 0.1, "all methods": {"on_each_member's_sign": {"agree": 5, "disagree": 0, "too_close_to_tell": 1}, "on_each_pair's_order": {"agree": 12, "disagree": 0, "too_close_to_tell": 3}}, "r²SCAN against r²SCAN+rVV10": {"on_each_member's_sign": {"agree": 5, "disagree": 0, "too_close_to_tell": 1}, "on_each_pair's_order": {"agree": 13, "disagree": 0, "too_close_to_tell": 2}, "mean_difference": 0.33, "mean_absolute_difference_as_percent_of_the_mean_size": 47.5, "mean_absolute_difference_in_changes_between_members_as_percent_of_their_mean_size": 7.3}, "rev-vdW-DF2 against r²SCAN+rVV10": {"on_each_member's_sign": {"agree": 6, "disagree": 0}, "on_each_pair's_order": {"agree": 13, "disagree": 0, "too_close_to_tell": 2}, "mean_difference": 0.0633, "mean_absolute_difference_as_percent_of_the_mean_size": 9.1, "mean_absolute_difference_in_changes_between_members_as_percent_of_their_mean_size": 13.6}, "PBE0-D3(BJ) against r²SCAN+rVV10": {"on_each_member's_sign": {"agree": 6, "disagree": 0}, "on_each_pair's_order": {"agree": 12, "disagree": 0, "too_close_to_tell": 3}, "mean_difference": -0.02, "mean_absolute_difference_as_percent_of_the_mean_size": 7.7, "mean_absolute_difference_in_changes_between_members_as_percent_of_their_mean_size": 14.5}}}, {"quantity": "the barrier at the bond with the lowest top, in eV", "methods_and_checks": ["Plane-wave PAW DFT in VASP 6.6.1, at Γ, in periodic amorphous cells with no surface, which a learned potential quenched or annealed and DFT relaxed. The learned potential PET-MAD searched the bonds, and r²SCAN+rVV10 repeated a few. The other methods are single points at its structures. A molecule H–Y splits across a bond M–X, to give M–Y and X–H. It reacts, with no second one to help it, and energies have no zero-point term. A top is a path's highest saddle, and its barrier counts from the lowest minimum found before it, inside the film. A lowest value is among the few bonds that DFT repeated, and a typical one is a mean over about three near the potential's median. Energies over the free gas include the strain of making room in a cell of fixed volume, which a surface would spare, and which can outweigh the bonds' own energies in a dense film or for a large molecule. At a metal, Y usually ends among several cations, of which M is only one and needn't be the nearest, so a film's different bonds can give much the same products. In a silicate X may have no second Si, so that the reaction there cuts no bridge between two Si. These reactions missed our thin check against measurements: the lowest energies of reaction were about 1.1 eV (530%) too low, the measured ones lay between our lowest and typical ones, and one of three orders was wrong. In small molecules all four functionals put such tops about 0.2 eV (15%) under CCSD(T)'s, so their agreement doesn't bound the error. A typical value is also unsure by about 0.2 eV (11 to 27%), from the choice of bonds. In films with a metal, a harder search moved values by up to 0.4 eV (about half their size), and a large molecule's typical ones by far more."], "members": [{"member": "amorphous SiBCN with 8% H", "note": "Of the 4 bonds studied, the molecule splits at another bond first at 3.", "r²SCAN+rVV10": 1.6, "r²SCAN": 1.59, "rev-vdW-DF2": 1.68, "PBE0-D3(BJ)": 1.55}, {"member": "amorphous SiOCN with 11% H", "r²SCAN+rVV10": 1.08, "r²SCAN": 1.09, "rev-vdW-DF2": 1.25, "PBE0-D3(BJ)": 1.13}, {"member": "amorphous silicon oxycarbide with 9% C and no H", "note": "Of the 6 bonds studied, the molecule splits at another bond first at 1.", "r²SCAN+rVV10": 1.36, "r²SCAN": 1.38, "rev-vdW-DF2": 1.38, "PBE0-D3(BJ)": 1.39}, {"member": "hydrogenated amorphous silicon carbide (SiC:H) with 42% H", "note": "It counts from a minimum at which the reaction has already begun.", "r²SCAN+rVV10": 0.52, "r²SCAN": 0.51, "rev-vdW-DF2": 0.49, "PBE0-D3(BJ)": 0.55}, {"member": "hydrogenated amorphous silicon carbonitride (SiCN:H) with 39% H", "note": "Of the 6 bonds studied, the molecule splits at another bond first at 2.", "r²SCAN+rVV10": 0.32, "r²SCAN": 0.34, "rev-vdW-DF2": 0.34, "PBE0-D3(BJ)": 0.33}, {"member": "organosilicate glass (SiCOH) with CH₂ as a quarter of its bridges", "r²SCAN+rVV10": 1.39, "r²SCAN": 1.39, "rev-vdW-DF2": 1.39, "PBE0-D3(BJ)": 1.48}], "agreement": {"margin": 0.1, "all methods": {"on_each_member's_sign": {"agree": 6, "disagree": 0}, "on_each_pair's_order": {"agree": 13, "disagree": 0, "too_close_to_tell": 2}}, "r²SCAN against r²SCAN+rVV10": {"on_each_member's_sign": {"agree": 6, "disagree": 0}, "on_each_pair's_order": {"agree": 14, "disagree": 0, "too_close_to_tell": 1}, "mean_difference": 0.005, "mean_absolute_difference_as_percent_of_the_mean_size": 1.1, "mean_absolute_difference_in_changes_between_members_as_percent_of_their_mean_size": 2.7}, "rev-vdW-DF2 against r²SCAN+rVV10": {"on_each_member's_sign": {"agree": 6, "disagree": 0}, "on_each_pair's_order": {"agree": 14, "disagree": 0, "too_close_to_tell": 1}, "mean_difference": 0.0433, "mean_absolute_difference_as_percent_of_the_mean_size": 5.1, "mean_absolute_difference_in_changes_between_members_as_percent_of_their_mean_size": 13.3}, "PBE0-D3(BJ) against r²SCAN+rVV10": {"on_each_member's_sign": {"agree": 6, "disagree": 0}, "on_each_pair's_order": {"agree": 13, "disagree": 0, "too_close_to_tell": 2}, "mean_difference": 0.0267, "mean_absolute_difference_as_percent_of_the_mean_size": 4.1, "mean_absolute_difference_in_changes_between_members_as_percent_of_their_mean_size": 8.8}}}, {"quantity": "the lowest energy of reaction, in eV", "methods_and_checks": ["Plane-wave PAW DFT in VASP 6.6.1, at Γ, in periodic amorphous cells with no surface, which a learned potential quenched or annealed and DFT relaxed. The learned potential PET-MAD searched the bonds, and r²SCAN+rVV10 repeated a few. The other methods are single points at its structures. A molecule H–Y splits across a bond M–X, to give M–Y and X–H. It reacts, with no second one to help it, and energies have no zero-point term. A top is a path's highest saddle, and its barrier counts from the lowest minimum found before it, inside the film. A lowest value is among the few bonds that DFT repeated, and a typical one is a mean over about three near the potential's median. Energies over the free gas include the strain of making room in a cell of fixed volume, which a surface would spare, and which can outweigh the bonds' own energies in a dense film or for a large molecule. At a metal, Y usually ends among several cations, of which M is only one and needn't be the nearest, so a film's different bonds can give much the same products. In a silicate X may have no second Si, so that the reaction there cuts no bridge between two Si. These reactions missed our thin check against measurements: the lowest energies of reaction were about 1.1 eV (530%) too low, the measured ones lay between our lowest and typical ones, and one of three orders was wrong. In small molecules all four functionals put such tops about 0.2 eV (15%) under CCSD(T)'s, so their agreement doesn't bound the error. A typical value is also unsure by about 0.2 eV (11 to 27%), from the choice of bonds. In films with a metal, a harder search moved values by up to 0.4 eV (about half their size), and a large molecule's typical ones by far more."], "members": [{"member": "amorphous SiBCN with 8% H", "note": "M and X stay bonded.", "r²SCAN+rVV10": -2.67, "r²SCAN": -2.3, "rev-vdW-DF2": -2.63, "PBE0-D3(BJ)": -2.86}, {"member": "amorphous SiOCN with 11% H", "r²SCAN+rVV10": -2.68, "r²SCAN": -2.35, "rev-vdW-DF2": -2.18, "PBE0-D3(BJ)": -2.89}, {"member": "amorphous silicon oxycarbide with 9% C and no H", "r²SCAN+rVV10": -2.32, "r²SCAN": -2.11, "rev-vdW-DF2": -2.11, "PBE0-D3(BJ)": -2.35}, {"member": "hydrogenated amorphous silicon carbide (SiC:H) with 42% H", "r²SCAN+rVV10": -1.53, "r²SCAN": -1.14, "rev-vdW-DF2": -1.42, "PBE0-D3(BJ)": -1.64}, {"member": "hydrogenated amorphous silicon carbonitride (SiCN:H) with 39% H", "r²SCAN+rVV10": -2.04, "r²SCAN": -1.78, "rev-vdW-DF2": -1.9, "PBE0-D3(BJ)": -2.08}, {"member": "organosilicate glass (SiCOH) with CH₂ as a quarter of its bridges", "r²SCAN+rVV10": -1.13, "r²SCAN": -0.87, "rev-vdW-DF2": -1.04, "PBE0-D3(BJ)": -1.2}], "agreement": {"margin": 0.1, "all methods": {"on_each_member's_sign": {"agree": 6, "disagree": 0}, "on_each_pair's_order": {"agree": 13, "disagree": 0, "too_close_to_tell": 2}}, "r²SCAN against r²SCAN+rVV10": {"on_each_member's_sign": {"agree": 6, "disagree": 0}, "on_each_pair's_order": {"agree": 14, "disagree": 0, "too_close_to_tell": 1}, "mean_difference": 0.303, "mean_absolute_difference_as_percent_of_the_mean_size": 14.7, "mean_absolute_difference_in_changes_between_members_as_percent_of_their_mean_size": 11.4}, "rev-vdW-DF2 against r²SCAN+rVV10": {"on_each_member's_sign": {"agree": 6, "disagree": 0}, "on_each_pair's_order": {"agree": 13, "disagree": 0, "too_close_to_tell": 2}, "mean_difference": 0.182, "mean_absolute_difference_as_percent_of_the_mean_size": 8.8, "mean_absolute_difference_in_changes_between_members_as_percent_of_their_mean_size": 23.5}, "PBE0-D3(BJ) against r²SCAN+rVV10": {"on_each_member's_sign": {"agree": 6, "disagree": 0}, "on_each_pair's_order": {"agree": 14, "disagree": 0, "too_close_to_tell": 1}, "mean_difference": -0.108, "mean_absolute_difference_as_percent_of_the_mean_size": 5.3, "mean_absolute_difference_in_changes_between_members_as_percent_of_their_mean_size": 12.1}}}, {"quantity": "a typical top over the free gas, in eV", "methods_and_checks": ["Plane-wave PAW DFT in VASP 6.6.1, at Γ, in periodic amorphous cells with no surface, which a learned potential quenched or annealed and DFT relaxed. The learned potential PET-MAD searched the bonds, and r²SCAN+rVV10 repeated a few. The other methods are single points at its structures. A molecule H–Y splits across a bond M–X, to give M–Y and X–H. It reacts, with no second one to help it, and energies have no zero-point term. A top is a path's highest saddle, and its barrier counts from the lowest minimum found before it, inside the film. A lowest value is among the few bonds that DFT repeated, and a typical one is a mean over about three near the potential's median. Energies over the free gas include the strain of making room in a cell of fixed volume, which a surface would spare, and which can outweigh the bonds' own energies in a dense film or for a large molecule. At a metal, Y usually ends among several cations, of which M is only one and needn't be the nearest, so a film's different bonds can give much the same products. In a silicate X may have no second Si, so that the reaction there cuts no bridge between two Si. These reactions missed our thin check against measurements: the lowest energies of reaction were about 1.1 eV (530%) too low, the measured ones lay between our lowest and typical ones, and one of three orders was wrong. In small molecules all four functionals put such tops about 0.2 eV (15%) under CCSD(T)'s, so their agreement doesn't bound the error. A typical value is also unsure by about 0.2 eV (11 to 27%), from the choice of bonds. In films with a metal, a harder search moved values by up to 0.4 eV (about half their size), and a large molecule's typical ones by far more."], "members": [{"member": "amorphous SiBCN with 8% H", "note": "Of the 2 typical bonds studied, the molecule splits at another bond first at 2."}, {"member": "amorphous SiOCN with 11% H", "note": "It's over 3 bonds. The potential found a path of this reaction's own at only 13 of 24 random bonds. A doubt at one of them: The path's stretches weren't all joined by saddles' own descents, so it may have a further hump. A doubt at one of them: The path's stretches weren't all joined by saddles' own descents, so it may have a further hump.", "r²SCAN+rVV10": 1.83, "r²SCAN": 2.19, "rev-vdW-DF2": 1.89, "PBE0-D3(BJ)": 1.86}, {"member": "amorphous silicon oxycarbide with 9% C and no H", "note": "It's over 2 bonds. Of the 3 typical bonds studied, the molecule splits at another bond first at 1. A doubt at one of them: The path's stretches weren't all joined by saddles' own descents, so it may have a further hump. ", "r²SCAN+rVV10": 2.74, "r²SCAN": 3.08, "rev-vdW-DF2": 2.78, "PBE0-D3(BJ)": 2.78}, {"member": "hydrogenated amorphous silicon carbide (SiC:H) with 42% H", "note": "It's over 3 bonds. The potential found a path of this reaction's own at only 9 of 24 random bonds. A doubt at one of them: The path's stretches weren't all joined by saddles' own descents, so it may have a further hump. A doubt at one of them: The path's stretches weren't all joined by saddles' own descents, so it may have a further hump. A doubt at one of them: The path's stretches weren't all joined by saddles' own descents, so it may have a further hump.", "r²SCAN+rVV10": 2.53, "r²SCAN": 2.9, "rev-vdW-DF2": 2.44, "PBE0-D3(BJ)": 2.33}, {"member": "hydrogenated amorphous silicon carbonitride (SiCN:H) with 39% H", "note": "Of the 3 typical bonds studied, the molecule splits at another bond first at 2."}, {"member": "organosilicate glass (SiCOH) with CH₂ as a quarter of its bridges", "note": "It's over 3 bonds.", "r²SCAN+rVV10": 1.51, "r²SCAN": 1.8, "rev-vdW-DF2": 1.51, "PBE0-D3(BJ)": 1.54}], "agreement": {"margin": 0.1, "all methods": {"on_each_member's_sign": {"agree": 4, "disagree": 0}, "on_each_pair's_order": {"agree": 6, "disagree": 0}}, "r²SCAN against r²SCAN+rVV10": {"on_each_member's_sign": {"agree": 4, "disagree": 0}, "on_each_pair's_order": {"agree": 6, "disagree": 0}, "mean_difference": 0.34, "mean_absolute_difference_as_percent_of_the_mean_size": 15.8, "mean_absolute_difference_in_changes_between_members_as_percent_of_their_mean_size": 5.9}, "rev-vdW-DF2 against r²SCAN+rVV10": {"on_each_member's_sign": {"agree": 4, "disagree": 0}, "on_each_pair's_order": {"agree": 6, "disagree": 0}, "mean_difference": 0.0025, "mean_absolute_difference_as_percent_of_the_mean_size": 2.2, "mean_absolute_difference_in_changes_between_members_as_percent_of_their_mean_size": 11.2}, "PBE0-D3(BJ) against r²SCAN+rVV10": {"on_each_member's_sign": {"agree": 4, "disagree": 0}, "on_each_pair's_order": {"agree": 6, "disagree": 0}, "mean_difference": -0.025, "mean_absolute_difference_as_percent_of_the_mean_size": 3.5, "mean_absolute_difference_in_changes_between_members_as_percent_of_their_mean_size": 16.4}}}, {"quantity": "a typical barrier, in eV", "methods_and_checks": ["Plane-wave PAW DFT in VASP 6.6.1, at Γ, in periodic amorphous cells with no surface, which a learned potential quenched or annealed and DFT relaxed. The learned potential PET-MAD searched the bonds, and r²SCAN+rVV10 repeated a few. The other methods are single points at its structures. A molecule H–Y splits across a bond M–X, to give M–Y and X–H. It reacts, with no second one to help it, and energies have no zero-point term. A top is a path's highest saddle, and its barrier counts from the lowest minimum found before it, inside the film. A lowest value is among the few bonds that DFT repeated, and a typical one is a mean over about three near the potential's median. Energies over the free gas include the strain of making room in a cell of fixed volume, which a surface would spare, and which can outweigh the bonds' own energies in a dense film or for a large molecule. At a metal, Y usually ends among several cations, of which M is only one and needn't be the nearest, so a film's different bonds can give much the same products. In a silicate X may have no second Si, so that the reaction there cuts no bridge between two Si. These reactions missed our thin check against measurements: the lowest energies of reaction were about 1.1 eV (530%) too low, the measured ones lay between our lowest and typical ones, and one of three orders was wrong. In small molecules all four functionals put such tops about 0.2 eV (15%) under CCSD(T)'s, so their agreement doesn't bound the error. A typical value is also unsure by about 0.2 eV (11 to 27%), from the choice of bonds. In films with a metal, a harder search moved values by up to 0.4 eV (about half their size), and a large molecule's typical ones by far more."], "members": [{"member": "amorphous SiBCN with 8% H", "note": "Of the 2 typical bonds studied, the molecule splits at another bond first at 2."}, {"member": "amorphous SiOCN with 11% H", "note": "It's over 3 bonds. The potential found a path of this reaction's own at only 13 of 24 random bonds. A doubt at one of them: The path's stretches weren't all joined by saddles' own descents, so it may have a further hump. A doubt at one of them: The path's stretches weren't all joined by saddles' own descents, so it may have a further hump.", "r²SCAN+rVV10": 2.41, "r²SCAN": 2.45, "rev-vdW-DF2": 2.47, "PBE0-D3(BJ)": 2.49}, {"member": "amorphous silicon oxycarbide with 9% C and no H", "note": "It's over 2 bonds. Of the 3 typical bonds studied, the molecule splits at another bond first at 1. A doubt at one of them: The path's stretches weren't all joined by saddles' own descents, so it may have a further hump. ", "r²SCAN+rVV10": 3.17, "r²SCAN": 3.22, "rev-vdW-DF2": 3.21, "PBE0-D3(BJ)": 3.26}, {"member": "hydrogenated amorphous silicon carbide (SiC:H) with 42% H", "note": "It's over 3 bonds. The potential found a path of this reaction's own at only 9 of 24 random bonds. A doubt at one of them: The path's stretches weren't all joined by saddles' own descents, so it may have a further hump. A doubt at one of them: The path's stretches weren't all joined by saddles' own descents, so it may have a further hump. A doubt at one of them: The path's stretches weren't all joined by saddles' own descents, so it may have a further hump.", "r²SCAN+rVV10": 1.5, "r²SCAN": 1.51, "rev-vdW-DF2": 1.41, "PBE0-D3(BJ)": 1.49}, {"member": "hydrogenated amorphous silicon carbonitride (SiCN:H) with 39% H", "note": "Of the 3 typical bonds studied, the molecule splits at another bond first at 2."}, {"member": "organosilicate glass (SiCOH) with CH₂ as a quarter of its bridges", "note": "It's over 3 bonds.", "r²SCAN+rVV10": 1.78, "r²SCAN": 1.8, "rev-vdW-DF2": 1.77, "PBE0-D3(BJ)": 1.84}], "agreement": {"margin": 0.1, "all methods": {"on_each_member's_sign": {"agree": 4, "disagree": 0}, "on_each_pair's_order": {"agree": 6, "disagree": 0}}, "r²SCAN against r²SCAN+rVV10": {"on_each_member's_sign": {"agree": 4, "disagree": 0}, "on_each_pair's_order": {"agree": 6, "disagree": 0}, "mean_difference": 0.03, "mean_absolute_difference_as_percent_of_the_mean_size": 1.4, "mean_absolute_difference_in_changes_between_members_as_percent_of_their_mean_size": 2.5}, "rev-vdW-DF2 against r²SCAN+rVV10": {"on_each_member's_sign": {"agree": 4, "disagree": 0}, "on_each_pair's_order": {"agree": 6, "disagree": 0}, "mean_difference": 0.0, "mean_absolute_difference_as_percent_of_the_mean_size": 2.3, "mean_absolute_difference_in_changes_between_members_as_percent_of_their_mean_size": 8.9}, "PBE0-D3(BJ) against r²SCAN+rVV10": {"on_each_member's_sign": {"agree": 4, "disagree": 0}, "on_each_pair's_order": {"agree": 6, "disagree": 0}, "mean_difference": 0.055, "mean_absolute_difference_as_percent_of_the_mean_size": 2.7, "mean_absolute_difference_in_changes_between_members_as_percent_of_their_mean_size": 5.7}}}, {"quantity": "a typical energy of reaction, in eV", "methods_and_checks": ["Plane-wave PAW DFT in VASP 6.6.1, at Γ, in periodic amorphous cells with no surface, which a learned potential quenched or annealed and DFT relaxed. The learned potential PET-MAD searched the bonds, and r²SCAN+rVV10 repeated a few. The other methods are single points at its structures. A molecule H–Y splits across a bond M–X, to give M–Y and X–H. It reacts, with no second one to help it, and energies have no zero-point term. A top is a path's highest saddle, and its barrier counts from the lowest minimum found before it, inside the film. A lowest value is among the few bonds that DFT repeated, and a typical one is a mean over about three near the potential's median. Energies over the free gas include the strain of making room in a cell of fixed volume, which a surface would spare, and which can outweigh the bonds' own energies in a dense film or for a large molecule. At a metal, Y usually ends among several cations, of which M is only one and needn't be the nearest, so a film's different bonds can give much the same products. In a silicate X may have no second Si, so that the reaction there cuts no bridge between two Si. These reactions missed our thin check against measurements: the lowest energies of reaction were about 1.1 eV (530%) too low, the measured ones lay between our lowest and typical ones, and one of three orders was wrong. In small molecules all four functionals put such tops about 0.2 eV (15%) under CCSD(T)'s, so their agreement doesn't bound the error. A typical value is also unsure by about 0.2 eV (11 to 27%), from the choice of bonds. In films with a metal, a harder search moved values by up to 0.4 eV (about half their size), and a large molecule's typical ones by far more."], "members": [{"member": "amorphous SiBCN with 8% H", "note": "It's over 2 bonds. The potential found a path of this reaction's own at only 1 of 24 random bonds.", "r²SCAN+rVV10": -0.84, "r²SCAN": -0.48, "rev-vdW-DF2": -0.87, "PBE0-D3(BJ)": -1.11}, {"member": "amorphous SiOCN with 11% H", "note": "It's over 3 bonds. The potential found a path of this reaction's own at only 13 of 24 random bonds.", "r²SCAN+rVV10": 0.53, "r²SCAN": 0.91, "rev-vdW-DF2": 0.64, "PBE0-D3(BJ)": 0.45}, {"member": "amorphous silicon oxycarbide with 9% C and no H", "note": "It's over 3 bonds.", "r²SCAN+rVV10": 1.16, "r²SCAN": 1.49, "rev-vdW-DF2": 1.22, "PBE0-D3(BJ)": 1.12}, {"member": "hydrogenated amorphous silicon carbide (SiC:H) with 42% H", "note": "It's over 3 bonds. The potential found a path of this reaction's own at only 9 of 24 random bonds.", "r²SCAN+rVV10": 1.31, "r²SCAN": 1.66, "rev-vdW-DF2": 1.29, "PBE0-D3(BJ)": 1.06}, {"member": "hydrogenated amorphous silicon carbonitride (SiCN:H) with 39% H", "note": "It's over 3 bonds. The potential found a path of this reaction's own at only 6 of 24 random bonds.", "r²SCAN+rVV10": 0.47, "r²SCAN": 0.8, "rev-vdW-DF2": 0.47, "PBE0-D3(BJ)": 0.33}, {"member": "organosilicate glass (SiCOH) with CH₂ as a quarter of its bridges", "note": "It's over 3 bonds.", "r²SCAN+rVV10": 0.27, "r²SCAN": 0.57, "rev-vdW-DF2": 0.38, "PBE0-D3(BJ)": 0.25}], "agreement": {"margin": 0.1, "all methods": {"on_each_member's_sign": {"agree": 6, "disagree": 0}, "on_each_pair's_order": {"agree": 12, "disagree": 0, "too_close_to_tell": 3}}, "r²SCAN against r²SCAN+rVV10": {"on_each_member's_sign": {"agree": 6, "disagree": 0}, "on_each_pair's_order": {"agree": 14, "disagree": 0, "too_close_to_tell": 1}, "mean_difference": 0.342, "mean_absolute_difference_as_percent_of_the_mean_size": 44.8, "mean_absolute_difference_in_changes_between_members_as_percent_of_their_mean_size": 3.8}, "rev-vdW-DF2 against r²SCAN+rVV10": {"on_each_member's_sign": {"agree": 6, "disagree": 0}, "on_each_pair's_order": {"agree": 12, "disagree": 0, "too_close_to_tell": 3}, "mean_difference": 0.0383, "mean_absolute_difference_as_percent_of_the_mean_size": 7.2, "mean_absolute_difference_in_changes_between_members_as_percent_of_their_mean_size": 8.5}, "PBE0-D3(BJ) against r²SCAN+rVV10": {"on_each_member's_sign": {"agree": 6, "disagree": 0}, "on_each_pair's_order": {"agree": 12, "disagree": 0, "too_close_to_tell": 3}, "mean_difference": -0.133, "mean_absolute_difference_as_percent_of_the_mean_size": 17.5, "mean_absolute_difference_in_changes_between_members_as_percent_of_their_mean_size": 14.4}}}]}